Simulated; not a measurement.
{"formula": "YAu2", "space_group": "I4/mmm", "property": "relaxed structure and ground state", "method": {"name": "BLYP", "program": "dft", "in_general": "The crystal is relaxed with density functional theory in a plane-wave PAW code, using BLYP, a GGA functional, with spin. DFT starts from a learned potential's guess (PET-MAD or PET-OMat) where that lies near the starting structure, and from the starting structure too where the guess goes far. A few collinear magnetic orders are tried wherever a moment survives, and the relaxation keeps the starting symmetry unless such an order lowers it. All this is at 0 K, for perfectly ordered crystals, without zero-point energy, spin–orbit coupling, a Hubbard U or long-range dispersion forces."}, "structure": {"cell": {"a": 3.849, "c": 9.181}, "sites": [["Y", "2a", 0, 0, 0], ["Au", "4e", 0, 0, 0.3374]], "relaxed_in": "BLYP", "starting_structure": "a calculated one from the Materials Project", "before_relaxation": {"space_group": "I4/mmm", "cell": {"a": 3.723, "c": 9.031}, "sites": [["Y", "2a", 0, 0, 0], ["Au", "4e", 0, 0, 0.3349]]}}, "values": {"volume_Å3_per_atom": 22.67, "density_g_per_cm3": 11.79, "formation_energy_eV_per_atom": -0.987, "band_gap_eV": 0.0, "magnetic_order": "none"}, "notes_on_the_results": {"notes": ["Relaxed YAu₂: space group I4/mmm, 3 atoms in the primitive cell, 22.67 Å³ per atom, 11.79 g/cm³", "Neighbours: Y has 10 Au at 3.10 Å. Au has 5 Au (1 at 2.99 and 4 at 3.16 Å) and 5 Y at 3.10 Å. The shortest Y–Y distance is 3.85 Å.", "Formation energy: −0.987 eV per atom, from hcp Y (space group P6_3/mmc) and fcc Au (space group Fm-3m).", "Magnetism: no moments. No lower state came from starting with parallel spins.", "Band gap (BLYP): none, so it is a metal. The density of states at the Fermi level, averaged over about 0.1 eV, is 0.42 per eV per atom."]}, "run_times": {"this_calculation": ["BLYP single point, 4 runs (3 atoms): from 3 s (147 k-points, spin-polarised) to 4 s (512 k-points, spin-polarised, light settings) on 4 vCPUs (AMD EPYC), summing to 13 s.", "BLYP relaxation, 2 runs (3 atoms, 5 steps): 5 s (576 k-points) and 11 s (3,200 k-points) on 4 vCPUs (AMD EPYC).", "BLYP single point with band energies (3 atoms, 600 k-points, bands at 284 k-points): 6 s on 4 vCPUs (AMD EPYC).", "Together these used 2.3 vCPU-minutes."]}}